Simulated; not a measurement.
{"formula": "TaBO4", "space_group": "I4_1/amd", "property": "band gap under pressure", "method": {"name": "r²SCAN, from cells of slightly less and more volume with the shape and atoms relaxed, at 0 K", "program": "dft", "known_error": "In our tests of r²SCAN on nine mostly stiff crystals without moments, the gap's dE/d ln V was on average 1.0 eV from the measured one and its dE/dP 7 meV per GPa, though a soft crystal's error per GPa can be many times that."}, "notes": ["The slopes leave out spin–orbit coupling, which can change them.", "The remaining notes are on the crystal's structure and ground state.", "In a wide-gap oxide of Ti, V, Nb, Ta, Mo or W, the gap in r²SCAN is typically 0 to 15% below the measured edge of absorption, by our tests."], "structure": {"origin_choice": 2, "cell": {"a": 6.223, "c": 5.481}, "sites": [["Ta", "4a", 0, 0.75, 0.125], ["B", "4b", 0, 0.25, 0.375], ["O", "16h", 0, 0.0715, 0.1997]], "relaxed_in": "r²SCAN", "starting_structure": "a measured one from the Crystallography Open Database"}, "values": {"gap_slope_with_pressure_meV_per_GPa": 21.8, "gap_slope_with_log_volume_eV": -6.45, "least_direct_gap_slope_with_log_volume_eV": -6.39, "hydrostatic_bulk_modulus_GPa": 295}, "ground_state": {"method": "r²SCAN", "program": "dft", "energy_above_hull_meV_per_atom": 0, "band_gap_eV": 4.04, "band_gap_with_spin_orbit_eV": 4.04, "magnetic_order": "none"}, "notes_on_the_results": {"notes": ["With 2% less and more volume (steps of 0.02 in ln V), and the shape and atoms relaxed, the pressure changes by +6.19 and −5.61 GPa, which is a bulk modulus of 295 GPa. Each 1% of volume changes a by 0.40% and c by 0.20%.", "The r²SCAN gap changes by +130 meV when squeezed and by −128 meV when stretched, so dE/d ln V is −6.45 eV and dE/dP is 21.8 meV per GPa.", "The least direct gap changes by +129 meV when squeezed and by −127 meV when stretched, so its dE/d ln V is −6.39 eV and its dE/dP is 21.7 meV per GPa."]}, "run_times": {"this_property": ["r²SCAN relaxation in a fixed cell, 5 runs (12 atoms, 7×7×7 k-mesh): from 4 s (1 step) to 8 s (3 steps) on 16 vCPUs (AMD EPYC), summing to 33 s.", "r²SCAN single point with band energies, 3 runs (12 atoms, 5×5×5 k-mesh): from 5 s (bands at 39 k-points) to 5 s (bands at 40 k-points) on 4 vCPUs (AMD EPYC), summing to 15 s.", "Together these used 9.8 vCPU-minutes."]}}